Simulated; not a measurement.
{"formula": "CuWO4", "space_group": "P-1", "property": "magnetic ground state among collinear orders", "method": {"name": "r²SCAN", "program": "dft", "known_error": "On insulators without a U in our tests, it told rightly whether a magnet has a net moment or is an antiferromagnet in 124 of 135, missed measured ordered moments by 0.4 μB on average, and gave an order to 9 of 22 that really have none. Its competing phases and elements may have used one too. Put on one zero, their energies agreed within 0.13 meV per atom in nine of ten, but about one magnetic run in fifty ended in another state."}, "notes": ["The moments are spins alone, and a site's is that within a sphere whose radius is about 0.4 of its atom's shortest bond.", "A label such as O1 counts that element's sites, in the structure's order.", "The values with spin–orbit coupling rest on a further run, with no atom moved and the spins started along c. All the others leave it out.", "A crystal with this formula and space group has been made, but this one began from another, predicted structure, and needn't have the same arrangement of atoms."], "caution": "Some of these results are doubtful; see the notes after them.", "values": {"magnetic_order": "antiferromagnetic", "kind_of_order_is_decided_in_this_method": true, "net_moment_μB_per_formula_unit": 0.0, "site_moments_μB": {"Cu": [0.67, -0.67], "O1": [0.08, -0.08], "O2": [0.04, -0.04], "O3": [0.04, -0.04]}, "with_spin_orbit": {"sizes_of_spin_moments_μB": {"Cu": 0.67}}, "without_it_on_the_same_k_points": {"sizes_of_spin_moments_μB": {"Cu": 0.67}}, "list_of_orders": [{"order": "the ground state's order (spins opposed in all of the Cu–Cu pairs at 2.90 Å, none at 4.88 Å and none at 4.91 Å)", "energy_meV_per_magnetic_atom": -2.6}, {"order": "spins opposed in all of the Cu–Cu pairs at 2.90 Å, all at 4.88 Å and all at 4.91 Å", "energy_meV_per_magnetic_atom": -2.5}, {"order": "spins opposed in all of the Cu–Cu pairs at 2.90 Å, all at 4.88 Å and none at 4.91 Å", "energy_meV_per_magnetic_atom": -2.1}, {"order": "spins opposed in all of the Cu–Cu pairs at 2.90 Å, none at 4.88 Å and all at 4.91 Å", "energy_meV_per_magnetic_atom": -1.9}, {"order": "parallel spins", "energy_meV_per_magnetic_atom": 0}]}, "structure": {"cell": {"a": 4.912, "b": 5.89, "c": 6.534, "alpha": 74.04, "beta": 91.72, "gamma": 70.98}, "sites": [["Cu", "2i", 0.1516, 0.2895, 0.1913], ["W", "2i", 0.3284, 0.3462, 0.6414], ["O", "2i", 0.0522, 0.2828, 0.4793], ["O", "2i", 0.1513, 0.3783, 0.8838], ["O", "2i", 0.4145, 0.957, 0.2545], ["O", "2i", 0.4515, 0.4478, 0.3432]], "relaxed_in": "r²SCAN", "starting_structure": "a calculated one from the Alexandria database"}, "ground_state": {"method": "r²SCAN", "program": "dft", "energy_above_hull_meV_per_atom": 45}, "notes_on_the_results": {"notes": ["By their coarse meshes of k-points, the list's energies can be several meV off.", "Another structure of this formula, a measured one (COD 2101692) in space group P-1 too but with its atoms arranged differently, lies 40 meV per atom below the crystal.", "Spins are opposed in all of the Cu–Cu pairs at 2.93 Å. The spins form (001) layers 2.4 to 3.8 Å apart, two up and two down.", "This is the lowest state found from 17 collinear starts. The list's distances and energies, per Cu, are from rougher runs with fewer k-points, on the structure relaxed from parallel spins. With the two compared states relaxed and with the full k-points, this state lies 4.4 meV per Cu below parallel spins. The list leaves out further states, from −1.6 up.", "Without a U, the gap in r²SCAN of a compound with moments on an open d shell can be several times too narrow."]}}